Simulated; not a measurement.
{"formula": "W3Fe3C", "space_group": "Fd-3m", "property": "Bader charges", "method": {"name": "r²SCAN, with Bader's analysis of the density", "program": "our DFT code", "known_error": "In our tests on over 100 crystals, our DFT code's and VASP's mean charges of an element differed by 0.01 e in the median, and by about 0.3 e at most, in perchlorates, where our DFT code's match a calculation with all the electrons."}, "notes": ["A Bader charge is not an oxidation state: in a salt it's usually smaller, and in an alloy it also counts how the atoms share the space.", "Our own script averages the atoms' charges, and gives any maximum of the density on a bond between two like atoms of a non-metal or metalloid to those atoms.", "Electrons between the atoms, as in an electride, count as an atom's unless the density has a maximum there.", "The values leave out spin–orbit coupling.", "The remaining notes are on the crystal's structure and ground state.", "r²SCAN puts the magnetic metals Cr, Fe and Co too low in energy beside many of their compounds, so one that has been made can seem unstable, most of all where that element is among its competing phases.", "r²SCAN can give a metal moments that are too large, or that the real one lacks, and can choose the wrong order."], "values": {"mean_charges_e": {"W": 0.67, "Fe": -0.07, "C": -1.79}, "mean_basin_volumes_Å3": {"W": 14.7, "Fe": 11.2, "C": 9.3}}, "structure": {"origin_choice": 2, "cell": {"a": 11.174}, "sites": [["W", "48f", 0.4313, 0.125, 0.125], ["Fe", "16c", 0, 0, 0], ["Fe", "32e", 0.2069, 0.2069, 0.2069], ["C", "16d", 0.5, 0.5, 0.5]], "relaxed_in": "r²SCAN", "starting_structure": "a calculated one from the Materials Project"}, "ground_state": {"method": "r²SCAN", "program": "our DFT code", "energy_above_hull_meV_per_atom": 91, "magnetic_order": "ferromagnetic"}, "run_times": {"this_property": ["Our DFT code, r²SCAN single point with Bader charges (28 atoms, 7×7×7 k-mesh, spin-polarised): 67 s on 16 vCPUs (AMD EPYC)."]}}